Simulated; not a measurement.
{"formula": "Sr2Ag5Ga3", "space_group": "P-4m2", "property": "electric field gradients and quadrupole couplings", "method": {"name": "r²SCAN", "program": "dft", "known_error": "In our tests on 74 crystals, 83 quadrupole couplings of various elements lay typically 10% from the measured ones, and within 25% four times in five, though small ones can be far off."}, "notes": ["The gradients are for atoms at rest. Vzz is the tensor's principal value of largest size. A coupling is the size of eQVzz/h, for the isotope's tabulated quadrupole moment Q (Stone, IAEA, INDC(NDS)-0833, 2021). A site's number counts its element's sites in the structure's order."], "caution": "Some of these results are doubtful; see the notes after them.", "values": {"sites": {"Sr": {"Vzz_1e21_V_per_m2": -1.58, "asymmetry": 0.72, "isotope": "87Sr", "quadrupole_coupling_size_MHz": 11.6, "highest_NQR_line_MHz": 1.86}, "Ag1": {"Vzz_1e21_V_per_m2": 4.62, "asymmetry": 0.0}, "Ag2": {"Vzz_1e21_V_per_m2": 4.03, "asymmetry": 0.0}, "Ag3": {"Vzz_1e21_V_per_m2": -3.26, "asymmetry": 0.0}, "Ag4": {"Vzz_1e21_V_per_m2": -9.96, "asymmetry": 0.08}, "Ga1": {"Vzz_1e21_V_per_m2": -3.55, "asymmetry": 0.0, "Vzz_axis": "along c", "isotope": "69Ga", "quadrupole_coupling_size_MHz": 14.7, "highest_NQR_line_MHz": 7.33}, "Ga2": {"Vzz_1e21_V_per_m2": -0.85, "asymmetry": 0.28, "Vzz_axis": "along c (towards a neighbouring Ag)", "isotope": "69Ga", "quadrupole_coupling_size_MHz": 3.51, "highest_NQR_line_MHz": 1.78}}}, "structure": {"cell": {"a": 4.378, "c": 11.539}, "sites": [["Sr", "2g", 0, 0.5, 0.2597], ["Ag", "1a", 0, 0, 0], ["Ag", "1b", 0.5, 0.5, 0], ["Ag", "1c", 0.5, 0.5, 0.5], ["Ag", "2g", 0, 0.5, 0.8514], ["Ga", "1d", 0, 0, 0.5], ["Ga", "2g", 0, 0.5, 0.6274]], "relaxed_in": "r²SCAN", "starting_structure": "a calculated one from the Alexandria database"}, "ground_state": {"method": "r²SCAN", "program": "dft", "energy_above_hull_meV_per_atom": 35, "magnetic_order": "none"}, "notes_on_the_results": {"notes": ["At Ga2, a coarser mesh of k-points changes the gradient by 14%.", "By Löwdin's projections, Ga1's p orbital along the axis of Vzz holds 0.79 electrons, and the two across it 0.73 each on average; Ga2's p orbital along the axis of Vzz holds 0.84 electrons, and the two across it 0.81 each on average. These counts move charge from anions to cations, so they compare only between sites with like neighbours, and to about 0.03 electron. In our tests an imbalance of under 0.2 electron followed the gradient poorly.", "At Sr, Ag1, Ag2, Ag3 and Ag4, a coarser mesh of k-points may change the gradient by up to a quarter, or by 0.04 × 10²¹ V/m² where it is small."]}, "run_times": {"this_property": ["r²SCAN single point with electric field gradients, 2 runs (10 atoms): 18 s (864 k-points) and 31 s (1,690 k-points) on 16 vCPUs (AMD EPYC).", "r²SCAN single point (10 atoms, 384 k-points): 43 s on 4 vCPUs (AMD EPYC).", "Together these used 16 vCPU-minutes."]}}